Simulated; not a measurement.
{"series": "on α-cristobalite SiO₂(101) with 4.9 single silanols per nm²: first BH₃ monomer binds at O–H and loses H as H₂; and in this step HY replaces the grafted group's H with Y, releasing H₂", "what_changes": "the molecule HY", "about": "These values are gathered from the members' own records, and the series may have further members that aren't given here. A pair of members is compared in the methods that have both. The methods disagree on it if two put it in opposite orders, each by more than any stated margin, and it's otherwise too close to tell if one is within that margin. Signs are counted likewise. A percentage is null where the mean size is within the margin. Agreement between methods doesn't show that they're right.", "quantities": [{"quantity": "the barrier from the lowest earlier minimum on the surface to the saddle, in eV", "methods_and_checks": ["Plane-wave PAW DFT on slabs in VASP 6.6.1, with no zero-point terms. A learned potential proposed the structures, r²SCAN+rVV10 converged them, and any other method is a single point on those. This sort of step missed our check against measurements. Against 4 measured apparent activation energies, of silanes with silica's OH and of water with Al–CH₃, with zero-point terms added, r²SCAN+rVV10 was off by 0.27 eV on average (31% of their mean size), and too low in 2. On the same structures the error was 0.26 eV (30%) in HSE06-D3(BJ), 0.28 eV (33%) in rev-vdW-DF2, 0.48 eV (56%) in RPBE. Of 5 differences over 0.3 eV between those cases, r²SCAN+rVV10 had the right sign in 3, and was off by 0.45 eV (55%) on average. One reference was measured in supercritical CO₂, and one is our slope through two measured rates. No barrier of a metal precursor, or on a nitride, was checked. As a rough test of energies, one molecule's ligand exchanges in r²SCAN+rVV10 released this share of a whole cycle's measured heat, which includes the film's condensation: 72% for Al₂O₃. These checks, and any counts of repeated searches, are from calculations in our DFT code, another code. On our DFT code's structures for 81 cases, VASP's barriers and energies differed from that code's by a mean 0.016 eV in r²SCAN+rVV10 (1.4% of their mean size), by 0.009 eV or less in HSE06-D3(BJ) and RPBE (under 1%), and by 0.031 eV in rev-vdW-DF2 (3%). In the 38 quickest of 64 cases that were repeated whole, r²SCAN+rVV10's values differed by a median 0.013 eV (1%). But three of those searches ended with another path or site, and had values up to fourfold, or 1.5 eV, apart. RPBE has no dispersion term, so can put a state that dispersion binds, as it does a large adsorbed molecule, far too high. The methods' agreement is therefore also counted without it. A value “on a cluster” is a hybrid's on the slab, corrected to the named method on a cluster that is cut from it, and so isn't independent of that hybrid's."], "members": [{"member": "H₂O", "r²SCAN+rVV10": 0.76, "CCSD(T) on a cluster": 1.03, "HSE06-D3(BJ)": 0.84, "rev-vdW-DF2": 0.71, "RPBE": 0.8, "ωB97M-V on a cluster": 1.02}, {"member": "NH₃", "r²SCAN+rVV10": 1.05, "CCSD(T) on a cluster": 1.34, "HSE06-D3(BJ)": 1.17, "rev-vdW-DF2": 0.98, "RPBE": 1.16, "ωB97M-V on a cluster": 1.29}], "agreement": {"margin": 0.03, "all methods but CCSD(T) on a cluster and RPBE and ωB97M-V on a cluster": {"on_each_member's_sign": {"agree": 2, "disagree": 0}, "on_each_pair's_order": {"agree": 1, "disagree": 0}}, "all methods": {"on_each_member's_sign": {"agree": 2, "disagree": 0}, "on_each_pair's_order": {"agree": 1, "disagree": 0}}, "HSE06-D3(BJ) against r²SCAN+rVV10": {"on_each_member's_sign": {"agree": 2, "disagree": 0}, "on_each_pair's_order": {"agree": 1, "disagree": 0}, "mean_difference": 0.1, "mean_absolute_difference_as_percent_of_the_mean_size": 11.0, "mean_absolute_difference_in_changes_between_members_as_percent_of_their_mean_size": 13.8}, "rev-vdW-DF2 against r²SCAN+rVV10": {"on_each_member's_sign": {"agree": 2, "disagree": 0}, "on_each_pair's_order": {"agree": 1, "disagree": 0}, "mean_difference": -0.06, "mean_absolute_difference_as_percent_of_the_mean_size": 6.6, "mean_absolute_difference_in_changes_between_members_as_percent_of_their_mean_size": 6.9}, "CCSD(T) on a cluster against r²SCAN+rVV10": {"on_each_member's_sign": {"agree": 2, "disagree": 0}, "on_each_pair's_order": {"agree": 1, "disagree": 0}, "mean_difference": 0.28, "mean_absolute_difference_as_percent_of_the_mean_size": 30.9, "mean_absolute_difference_in_changes_between_members_as_percent_of_their_mean_size": 6.9}, "RPBE against r²SCAN+rVV10": {"on_each_member's_sign": {"agree": 2, "disagree": 0}, "on_each_pair's_order": {"agree": 1, "disagree": 0}, "mean_difference": 0.075, "mean_absolute_difference_as_percent_of_the_mean_size": 8.3, "mean_absolute_difference_in_changes_between_members_as_percent_of_their_mean_size": 24.1}, "ωB97M-V on a cluster against r²SCAN+rVV10": {"on_each_member's_sign": {"agree": 2, "disagree": 0}, "on_each_pair's_order": {"agree": 1, "disagree": 0}, "mean_difference": 0.25, "mean_absolute_difference_as_percent_of_the_mean_size": 27.6, "mean_absolute_difference_in_changes_between_members_as_percent_of_their_mean_size": 6.9}}}, {"quantity": "the largest rise on the whole way from the reactants to the products, any desorption included, in eV", "methods_and_checks": ["Plane-wave PAW DFT on slabs in VASP 6.6.1, with no zero-point terms. A learned potential proposed the structures, r²SCAN+rVV10 converged them, and any other method is a single point on those. This sort of step missed our check against measurements. Against 4 measured apparent activation energies, of silanes with silica's OH and of water with Al–CH₃, with zero-point terms added, r²SCAN+rVV10 was off by 0.27 eV on average (31% of their mean size), and too low in 2. On the same structures the error was 0.26 eV (30%) in HSE06-D3(BJ), 0.28 eV (33%) in rev-vdW-DF2, 0.48 eV (56%) in RPBE. Of 5 differences over 0.3 eV between those cases, r²SCAN+rVV10 had the right sign in 3, and was off by 0.45 eV (55%) on average. One reference was measured in supercritical CO₂, and one is our slope through two measured rates. No barrier of a metal precursor, or on a nitride, was checked. As a rough test of energies, one molecule's ligand exchanges in r²SCAN+rVV10 released this share of a whole cycle's measured heat, which includes the film's condensation: 72% for Al₂O₃. These checks, and any counts of repeated searches, are from calculations in our DFT code, another code. On our DFT code's structures for 81 cases, VASP's barriers and energies differed from that code's by a mean 0.016 eV in r²SCAN+rVV10 (1.4% of their mean size), by 0.009 eV or less in HSE06-D3(BJ) and RPBE (under 1%), and by 0.031 eV in rev-vdW-DF2 (3%). In the 38 quickest of 64 cases that were repeated whole, r²SCAN+rVV10's values differed by a median 0.013 eV (1%). But three of those searches ended with another path or site, and had values up to fourfold, or 1.5 eV, apart. RPBE has no dispersion term, so can put a state that dispersion binds, as it does a large adsorbed molecule, far too high. The methods' agreement is therefore also counted without it. A value “on a cluster” is a hybrid's on the slab, corrected to the named method on a cluster that is cut from it, and so isn't independent of that hybrid's."], "members": [{"member": "H₂O", "r²SCAN+rVV10": 0.76, "CCSD(T) on a cluster": 1.03, "HSE06-D3(BJ)": 0.84, "rev-vdW-DF2": 0.71, "RPBE": 0.8, "ωB97M-V on a cluster": 1.02}, {"member": "NH₃", "r²SCAN+rVV10": 1.05, "CCSD(T) on a cluster": 1.34, "HSE06-D3(BJ)": 1.17, "rev-vdW-DF2": 0.98, "RPBE": 1.16, "ωB97M-V on a cluster": 1.29}], "agreement": {"margin": 0.03, "all methods but CCSD(T) on a cluster and RPBE and ωB97M-V on a cluster": {"on_each_member's_sign": {"agree": 2, "disagree": 0}, "on_each_pair's_order": {"agree": 1, "disagree": 0}}, "all methods": {"on_each_member's_sign": {"agree": 2, "disagree": 0}, "on_each_pair's_order": {"agree": 1, "disagree": 0}}, "HSE06-D3(BJ) against r²SCAN+rVV10": {"on_each_member's_sign": {"agree": 2, "disagree": 0}, "on_each_pair's_order": {"agree": 1, "disagree": 0}, "mean_difference": 0.1, "mean_absolute_difference_as_percent_of_the_mean_size": 11.0, "mean_absolute_difference_in_changes_between_members_as_percent_of_their_mean_size": 13.8}, "rev-vdW-DF2 against r²SCAN+rVV10": {"on_each_member's_sign": {"agree": 2, "disagree": 0}, "on_each_pair's_order": {"agree": 1, "disagree": 0}, "mean_difference": -0.06, "mean_absolute_difference_as_percent_of_the_mean_size": 6.6, "mean_absolute_difference_in_changes_between_members_as_percent_of_their_mean_size": 6.9}, "CCSD(T) on a cluster against r²SCAN+rVV10": {"on_each_member's_sign": {"agree": 2, "disagree": 0}, "on_each_pair's_order": {"agree": 1, "disagree": 0}, "mean_difference": 0.28, "mean_absolute_difference_as_percent_of_the_mean_size": 30.9, "mean_absolute_difference_in_changes_between_members_as_percent_of_their_mean_size": 6.9}, "RPBE against r²SCAN+rVV10": {"on_each_member's_sign": {"agree": 2, "disagree": 0}, "on_each_pair's_order": {"agree": 1, "disagree": 0}, "mean_difference": 0.075, "mean_absolute_difference_as_percent_of_the_mean_size": 8.3, "mean_absolute_difference_in_changes_between_members_as_percent_of_their_mean_size": 24.1}, "ωB97M-V on a cluster against r²SCAN+rVV10": {"on_each_member's_sign": {"agree": 2, "disagree": 0}, "on_each_pair's_order": {"agree": 1, "disagree": 0}, "mean_difference": 0.25, "mean_absolute_difference_as_percent_of_the_mean_size": 27.6, "mean_absolute_difference_in_changes_between_members_as_percent_of_their_mean_size": 6.9}}}, {"quantity": "the saddle's energy from the gas, in eV", "methods_and_checks": ["Plane-wave PAW DFT on slabs in VASP 6.6.1, with no zero-point terms. A learned potential proposed the structures, r²SCAN+rVV10 converged them, and any other method is a single point on those. This sort of step missed our check against measurements. Against 4 measured apparent activation energies, of silanes with silica's OH and of water with Al–CH₃, with zero-point terms added, r²SCAN+rVV10 was off by 0.27 eV on average (31% of their mean size), and too low in 2. On the same structures the error was 0.26 eV (30%) in HSE06-D3(BJ), 0.28 eV (33%) in rev-vdW-DF2, 0.48 eV (56%) in RPBE. Of 5 differences over 0.3 eV between those cases, r²SCAN+rVV10 had the right sign in 3, and was off by 0.45 eV (55%) on average. One reference was measured in supercritical CO₂, and one is our slope through two measured rates. No barrier of a metal precursor, or on a nitride, was checked. As a rough test of energies, one molecule's ligand exchanges in r²SCAN+rVV10 released this share of a whole cycle's measured heat, which includes the film's condensation: 72% for Al₂O₃. These checks, and any counts of repeated searches, are from calculations in our DFT code, another code. On our DFT code's structures for 81 cases, VASP's barriers and energies differed from that code's by a mean 0.016 eV in r²SCAN+rVV10 (1.4% of their mean size), by 0.009 eV or less in HSE06-D3(BJ) and RPBE (under 1%), and by 0.031 eV in rev-vdW-DF2 (3%). In the 38 quickest of 64 cases that were repeated whole, r²SCAN+rVV10's values differed by a median 0.013 eV (1%). But three of those searches ended with another path or site, and had values up to fourfold, or 1.5 eV, apart. RPBE has no dispersion term, so can put a state that dispersion binds, as it does a large adsorbed molecule, far too high. The methods' agreement is therefore also counted without it. A value “on a cluster” is a hybrid's on the slab, corrected to the named method on a cluster that is cut from it, and so isn't independent of that hybrid's."], "members": [{"member": "H₂O", "r²SCAN+rVV10": -0.18, "CCSD(T) on a cluster": 0.21, "HSE06-D3(BJ)": -0.1, "rev-vdW-DF2": -0.15, "RPBE": 0.33, "ωB97M-V on a cluster": 0.14}, {"member": "NH₃", "r²SCAN+rVV10": -0.29, "CCSD(T) on a cluster": 0.08, "HSE06-D3(BJ)": -0.22, "rev-vdW-DF2": -0.3, "RPBE": 0.27, "ωB97M-V on a cluster": -0.01}], "agreement": {"margin": 0.03, "all methods but CCSD(T) on a cluster and RPBE and ωB97M-V on a cluster": {"on_each_member's_sign": {"agree": 2, "disagree": 0}, "on_each_pair's_order": {"agree": 1, "disagree": 0}}, "all methods": {"on_each_member's_sign": {"agree": 0, "disagree": 2}, "on_each_pair's_order": {"agree": 1, "disagree": 0}}, "HSE06-D3(BJ) against r²SCAN+rVV10": {"on_each_member's_sign": {"agree": 2, "disagree": 0}, "on_each_pair's_order": {"agree": 1, "disagree": 0}, "mean_difference": 0.075, "mean_absolute_difference_as_percent_of_the_mean_size": 31.9, "mean_absolute_difference_in_changes_between_members_as_percent_of_their_mean_size": 9.1}, "rev-vdW-DF2 against r²SCAN+rVV10": {"on_each_member's_sign": {"agree": 2, "disagree": 0}, "on_each_pair's_order": {"agree": 1, "disagree": 0}, "mean_difference": 0.01, "mean_absolute_difference_as_percent_of_the_mean_size": 8.5, "mean_absolute_difference_in_changes_between_members_as_percent_of_their_mean_size": 36.4}, "CCSD(T) on a cluster against r²SCAN+rVV10": {"on_each_member's_sign": {"agree": 0, "disagree": 2}, "on_each_pair's_order": {"agree": 1, "disagree": 0}, "mean_difference": 0.38, "mean_absolute_difference_as_percent_of_the_mean_size": 161.7, "mean_absolute_difference_in_changes_between_members_as_percent_of_their_mean_size": 18.2}, "RPBE against r²SCAN+rVV10": {"on_each_member's_sign": {"agree": 0, "disagree": 2}, "on_each_pair's_order": {"agree": 1, "disagree": 0}, "mean_difference": 0.535, "mean_absolute_difference_as_percent_of_the_mean_size": 227.7, "mean_absolute_difference_in_changes_between_members_as_percent_of_their_mean_size": 45.5}, "ωB97M-V on a cluster against r²SCAN+rVV10": {"on_each_member's_sign": {"agree": 0, "disagree": 1, "too_close_to_tell": 1}, "on_each_pair's_order": {"agree": 1, "disagree": 0}, "mean_difference": 0.3, "mean_absolute_difference_as_percent_of_the_mean_size": 127.7, "mean_absolute_difference_in_changes_between_members_as_percent_of_their_mean_size": 36.4}}}, {"quantity": "the adsorption energy, in eV", "methods_and_checks": ["Plane-wave PAW DFT on slabs in VASP 6.6.1, with no zero-point terms. A learned potential proposed the structures, r²SCAN+rVV10 converged them, and any other method is a single point on those. This sort of step missed our check against measurements. Against 4 measured apparent activation energies, of silanes with silica's OH and of water with Al–CH₃, with zero-point terms added, r²SCAN+rVV10 was off by 0.27 eV on average (31% of their mean size), and too low in 2. On the same structures the error was 0.26 eV (30%) in HSE06-D3(BJ), 0.28 eV (33%) in rev-vdW-DF2, 0.48 eV (56%) in RPBE. Of 5 differences over 0.3 eV between those cases, r²SCAN+rVV10 had the right sign in 3, and was off by 0.45 eV (55%) on average. One reference was measured in supercritical CO₂, and one is our slope through two measured rates. No barrier of a metal precursor, or on a nitride, was checked. As a rough test of energies, one molecule's ligand exchanges in r²SCAN+rVV10 released this share of a whole cycle's measured heat, which includes the film's condensation: 72% for Al₂O₃. These checks, and any counts of repeated searches, are from calculations in our DFT code, another code. On our DFT code's structures for 81 cases, VASP's barriers and energies differed from that code's by a mean 0.016 eV in r²SCAN+rVV10 (1.4% of their mean size), by 0.009 eV or less in HSE06-D3(BJ) and RPBE (under 1%), and by 0.031 eV in rev-vdW-DF2 (3%). In the 38 quickest of 64 cases that were repeated whole, r²SCAN+rVV10's values differed by a median 0.013 eV (1%). But three of those searches ended with another path or site, and had values up to fourfold, or 1.5 eV, apart. RPBE has no dispersion term, so can put a state that dispersion binds, as it does a large adsorbed molecule, far too high. The methods' agreement is therefore also counted without it. A value “on a cluster” is a hybrid's on the slab, corrected to the named method on a cluster that is cut from it, and so isn't independent of that hybrid's."], "members": [{"member": "H₂O", "r²SCAN+rVV10": -0.94, "CCSD(T) on a cluster": -0.83, "HSE06-D3(BJ)": -0.93, "rev-vdW-DF2": -0.86, "RPBE": -0.47, "ωB97M-V on a cluster": -0.88}, {"member": "NH₃", "r²SCAN+rVV10": -1.34, "CCSD(T) on a cluster": -1.26, "HSE06-D3(BJ)": -1.39, "rev-vdW-DF2": -1.28, "RPBE": -0.89, "ωB97M-V on a cluster": -1.3}], "agreement": {"margin": 0.03, "all methods but CCSD(T) on a cluster and RPBE and ωB97M-V on a cluster": {"on_each_member's_sign": {"agree": 2, "disagree": 0}, "on_each_pair's_order": {"agree": 1, "disagree": 0}}, "all methods": {"on_each_member's_sign": {"agree": 2, "disagree": 0}, "on_each_pair's_order": {"agree": 1, "disagree": 0}}, "HSE06-D3(BJ) against r²SCAN+rVV10": {"on_each_member's_sign": {"agree": 2, "disagree": 0}, "on_each_pair's_order": {"agree": 1, "disagree": 0}, "mean_difference": -0.02, "mean_absolute_difference_as_percent_of_the_mean_size": 2.6, "mean_absolute_difference_in_changes_between_members_as_percent_of_their_mean_size": 15.0}, "rev-vdW-DF2 against r²SCAN+rVV10": {"on_each_member's_sign": {"agree": 2, "disagree": 0}, "on_each_pair's_order": {"agree": 1, "disagree": 0}, "mean_difference": 0.07, "mean_absolute_difference_as_percent_of_the_mean_size": 6.1, "mean_absolute_difference_in_changes_between_members_as_percent_of_their_mean_size": 5.0}, "CCSD(T) on a cluster against r²SCAN+rVV10": {"on_each_member's_sign": {"agree": 2, "disagree": 0}, "on_each_pair's_order": {"agree": 1, "disagree": 0}, "mean_difference": 0.095, "mean_absolute_difference_as_percent_of_the_mean_size": 8.3, "mean_absolute_difference_in_changes_between_members_as_percent_of_their_mean_size": 7.5}, "RPBE against r²SCAN+rVV10": {"on_each_member's_sign": {"agree": 2, "disagree": 0}, "on_each_pair's_order": {"agree": 1, "disagree": 0}, "mean_difference": 0.46, "mean_absolute_difference_as_percent_of_the_mean_size": 40.4, "mean_absolute_difference_in_changes_between_members_as_percent_of_their_mean_size": 5.0}, "ωB97M-V on a cluster against r²SCAN+rVV10": {"on_each_member's_sign": {"agree": 2, "disagree": 0}, "on_each_pair's_order": {"agree": 1, "disagree": 0}, "mean_difference": 0.05, "mean_absolute_difference_as_percent_of_the_mean_size": 4.4, "mean_absolute_difference_in_changes_between_members_as_percent_of_their_mean_size": 5.0}}}, {"quantity": "the reaction energy, in eV", "methods_and_checks": ["Plane-wave PAW DFT on slabs in VASP 6.6.1, with no zero-point terms. A learned potential proposed the structures, r²SCAN+rVV10 converged them, and any other method is a single point on those. This sort of step missed our check against measurements. Against 4 measured apparent activation energies, of silanes with silica's OH and of water with Al–CH₃, with zero-point terms added, r²SCAN+rVV10 was off by 0.27 eV on average (31% of their mean size), and too low in 2. On the same structures the error was 0.26 eV (30%) in HSE06-D3(BJ), 0.28 eV (33%) in rev-vdW-DF2, 0.48 eV (56%) in RPBE. Of 5 differences over 0.3 eV between those cases, r²SCAN+rVV10 had the right sign in 3, and was off by 0.45 eV (55%) on average. One reference was measured in supercritical CO₂, and one is our slope through two measured rates. No barrier of a metal precursor, or on a nitride, was checked. As a rough test of energies, one molecule's ligand exchanges in r²SCAN+rVV10 released this share of a whole cycle's measured heat, which includes the film's condensation: 72% for Al₂O₃. These checks, and any counts of repeated searches, are from calculations in our DFT code, another code. On our DFT code's structures for 81 cases, VASP's barriers and energies differed from that code's by a mean 0.016 eV in r²SCAN+rVV10 (1.4% of their mean size), by 0.009 eV or less in HSE06-D3(BJ) and RPBE (under 1%), and by 0.031 eV in rev-vdW-DF2 (3%). In the 38 quickest of 64 cases that were repeated whole, r²SCAN+rVV10's values differed by a median 0.013 eV (1%). But three of those searches ended with another path or site, and had values up to fourfold, or 1.5 eV, apart. RPBE has no dispersion term, so can put a state that dispersion binds, as it does a large adsorbed molecule, far too high. The methods' agreement is therefore also counted without it. A value “on a cluster” is a hybrid's on the slab, corrected to the named method on a cluster that is cut from it, and so isn't independent of that hybrid's."], "members": [{"member": "H₂O", "r²SCAN+rVV10": -1.58, "HSE06-D3(BJ)": -1.46, "rev-vdW-DF2": -1.54, "RPBE": -1.28}, {"member": "NH₃", "r²SCAN+rVV10": -1.36, "CCSD(T) on a cluster": -1.24, "HSE06-D3(BJ)": -1.3, "rev-vdW-DF2": -1.35, "RPBE": -1.08, "ωB97M-V on a cluster": -1.29}], "agreement": {"margin": 0.03, "all methods but RPBE and CCSD(T) on a cluster and ωB97M-V on a cluster": {"on_each_member's_sign": {"agree": 2, "disagree": 0}, "on_each_pair's_order": {"agree": 1, "disagree": 0}}, "all methods": {"on_each_member's_sign": {"agree": 2, "disagree": 0}, "on_each_pair's_order": {"agree": 1, "disagree": 0}}, "HSE06-D3(BJ) against r²SCAN+rVV10": {"on_each_member's_sign": {"agree": 2, "disagree": 0}, "on_each_pair's_order": {"agree": 1, "disagree": 0}, "mean_difference": 0.09, "mean_absolute_difference_as_percent_of_the_mean_size": 6.1, "mean_absolute_difference_in_changes_between_members_as_percent_of_their_mean_size": 27.3}, "rev-vdW-DF2 against r²SCAN+rVV10": {"on_each_member's_sign": {"agree": 2, "disagree": 0}, "on_each_pair's_order": {"agree": 1, "disagree": 0}, "mean_difference": 0.025, "mean_absolute_difference_as_percent_of_the_mean_size": 1.7, "mean_absolute_difference_in_changes_between_members_as_percent_of_their_mean_size": 13.6}, "RPBE against r²SCAN+rVV10": {"on_each_member's_sign": {"agree": 2, "disagree": 0}, "on_each_pair's_order": {"agree": 1, "disagree": 0}, "mean_difference": 0.29, "mean_absolute_difference_as_percent_of_the_mean_size": 19.7, "mean_absolute_difference_in_changes_between_members_as_percent_of_their_mean_size": 9.1}}}]}